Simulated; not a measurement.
{"material": "amorphous Ga₂₉Se₇₁", "family": "infrared chalcogenide glasses", "design": {"base": "Se", "second": "Ga", "second_percent": 29, "third": null, "third_percent": 0, "fourth": null, "fourth_percent": 0}, "nominal_atomic_percent": {"Ga": 29.0, "Se": 71.0}, "method": "One cell of this glass. A learned potential (a NEP) made a melt of about 100 atoms at 1400 K. The DFT code then cooled it on r²SCAN+rVV10's own forces, from 1200 to 300 K at 14 K/ps under 0.3 GPa, at Γ, with large-core PAW datasets, a cutoff of 300 eV, a smearing of 0.15 eV, steps of 10 fs and a loose convergence of the electrons. It then relaxed the atoms and the volume at 0 K, with its usual datasets. One cell's values scatter about the glass's. The load was chosen to bring six trial glasses near their measured densities when a learned potential cooled them. So fast a quench leaves more disorder than a real glass has, and the composition may really crystallise or unmix. The DFT code calculated the cells in r²SCAN+rVV10 at Γ, without spin. A cell counts as relaxed if no force is over 0.15 eV/Å. A learned potential proposes how the ions follow a strain or a field, and directions in which it slides are pinned. That can leave one cell's modulus a fifth too high. The moduli are Voigt's averages, an upper bound. Neighbours are counted within 0.4 Å of the sum of their covalent radii but not across four-membered rings, and their means are over the atoms. The mean bond length averages each kind of bond's median. The formation energy is from the elements' crystals, in the same build and at the same cutoff but on their own k-meshes, with no correction. The electrons' responses are plain r²SCAN's. ε∞ and the Born charges are by perturbation theory, on a shifted 2×2×2 mesh. The spectrum is the DFT code's, of independent electrons on a 2×2×2 mesh, with the empty bands raised by HSE06's shift. Tauc's line is fitted where α is 100,000 to 400,000 per cm. The index is at 1550 nm, from that spectrum alone. The index leaves out the defects' absorption, below the Tauc gap or under 0.25 eV in r²SCAN. From that cut up to the foot of the range of Tauc's fit, or to 0.2 eV above the cut if that is higher, ε₂ is capped by a curve of Tauc's form, (1 − cut/E)², which is scaled to meet the spectrum there, so that ε₂ falls to zero with no step. That shape is a choice. The cut, and the share of ε₂ that the cap keeps, are the whole glass's. A nearly gapless cell's index can be a fifth from the others'. In plain r²SCAN this cell's gap is 0.91 eV at Γ, but 0.82 eV on the spectrum's mesh, so a gap at Γ overstates its band gap.", "check_against_measurements": "None of these values has been checked against measurements.", "atoms_in_the_cell": {"Ga": 30, "Se": 73}, "density_g_per_cm3": 4.606, "youngs_modulus_gpa": null, "mean_coordination": 2.893, "mean_bond_length_angstrom": 2.433, "formation_energy_ev_per_atom": -0.383, "static_dielectric_constant": 12.309, "refractive_index": 2.637, "tauc_gap_ev": 1.439, "bulk_modulus_gpa": null, "shear_modulus_gpa": null, "electronic_dielectric_constant": 7.315, "hse06_gap_between_levels_at_gamma_ev": 1.462, "failures": [], "structure_relaxed_by_dft": {"cubic_cell_side_angstrom": 14.149, "positions_angstrom": {"Ga": [[11.91, 1.858, 6.117], [4.96, 10.407, 4.858], [5.632, 0.266, 11.487], [11.619, 0.685, 3.175], [6.722, 2.944, 9.104], [12.649, 10.015, 5.514], [6.507, 3.305, 5.13], [10.872, 11.216, 12.055], [2.381, 3.964, 5.019], [5.993, 7.562, 7.495], [10.319, 3.591, 8.61], [10.939, 11.664, 1.481], [3.812, 8.542, 10.165], [10.934, 10.371, 8.413], [7.859, 5.51, 2.531], [1.217, 9.242, 3.415], [11.316, 14.099, 9.481], [0.577, 2.033, 2.589], [13.73, 2.305, 9.298], [4.609, 4.73, 1.49], [11.861, 7.966, 10.0], [6.152, 13.407, 4.898], [9.679, 7.675, 0.949], [4.411, 11.31, 12.96], [2.629, 6.387, 13.143], [7.728, 12.861, 13.923], [3.845, 8.86, 1.594], [8.78, 1.856, 12.184], [3.306, 1.917, 13.552], [4.701, 5.565, 9.92]], "Se": [[13.508, 3.455, 7.065], [13.769, 8.582, 7.061], [5.674, 2.107, 7.059], [2.201, 1.788, 6.116], [8.141, 5.208, 5.074], [5.525, 1.266, 13.607], [13.22, 9.867, 9.181], [2.383, 12.985, 1.666], [1.902, 11.115, 7.907], [12.681, 6.434, 3.877], [10.943, 2.775, 4.189], [4.537, 4.457, 3.971], [7.075, 11.282, 3.844], [3.574, 14.101, 10.298], [7.874, 10.95, 6.539], [2.505, 12.724, 13.508], [6.037, 0.811, 3.149], [6.777, 3.962, 1.117], [2.791, 1.21, 1.798], [4.627, 6.975, 0.288], [9.57, 7.631, 12.708], [2.602, 6.418, 10.688], [13.12, 11.598, 0.561], [11.48, 9.127, 1.953], [1.68, 9.587, 1.127], [0.473, 7.288, 13.606], [0.53, 7.312, 4.756], [7.622, 0.927, 10.227], [3.429, 12.717, 7.408], [13.025, 1.097, 1.314], [3.762, 12.539, 4.997], [10.631, 3.873, 14.142], [11.858, 3.32, 10.584], [8.298, 4.714, 8.93], [9.907, 8.247, 8.701], [3.747, 8.561, 4.014], [5.645, 10.185, 0.614], [4.603, 5.489, 7.433], [13.335, 5.653, 12.518], [1.949, 1.126, 11.569], [11.555, 8.836, 12.311], [10.009, 13.068, 3.105], [13.64, 14.087, 9.048], [10.241, 5.37, 1.786], [2.927, 9.896, 11.822], [2.958, 8.952, 7.912], [8.073, 1.886, 3.927], [11.153, 8.23, 4.178], [13.247, 6.026, 10.166], [9.962, 12.075, 9.941], [12.942, 13.959, 5.297], [5.592, 10.012, 7.189], [0.746, 4.254, 3.327], [0.991, 0.492, 4.58], [1.596, 3.11, 10.339], [9.286, 11.016, 13.943], [9.054, 4.226, 12.406], [12.794, 12.471, 12.548], [2.634, 4.122, 0.121], [10.956, 11.465, 6.319], [8.81, 0.738, 0.13], [2.306, 5.485, 6.945], [14.07, 11.106, 3.993], [7.308, 13.224, 6.95], [6.039, 12.38, 1.701], [7.687, 7.862, 2.218], [5.32, 3.613, 10.937], [7.427, 7.426, 5.628], [11.172, 1.225, 11.571], [6.118, 7.635, 9.957], [6.456, 12.143, 11.919], [10.164, 1.286, 7.73], [11.679, 4.979, 7.225]]}}, "notes_on_the_results": {"why_null": "Values of youngs_modulus_gpa, bulk_modulus_gpa and shear_modulus_gpa that aren't known to be sound are left out."}, "run_times": ["melt and quench on a learned NEP in LAMMPS, and an anneal on PET-MAD-S 1.6, of which only 4 hot melts are used here, 6 runs (97 to 103 atoms): 1,382 to 1,826 s each on 4 vCPUs (AMD EPYC).", "r²SCAN+rVV10 dynamics in the DFT code, for one of a quench's four stages, 16 runs (97 to 103 atoms): 178 to 384 s each on one H100.", "r²SCAN+rVV10 relaxation, 4 runs (97 to 103 atoms): 89 to 126 s each on 8 vCPUs (AMD EPYC).", "r²SCAN optical spectrum and HSE06 levels in the DFT code, 4 runs (97 to 103 atoms): 108 to 273 s each on 16 vCPUs (AMD EPYC, Intel Xeon).", "r²SCAN+rVV10 elastic constants in the DFT code, with the ions' moves proposed by the learned potential PET-MAD-S 1.6, 4 runs (97 to 103 atoms): 183 to 590 s each on 16 vCPUs (AMD EPYC, Intel Xeon).", "r²SCAN response to a field in the DFT code, 4 runs (97 to 103 atoms): 21 to 29 s each on one H100.", "r²SCAN+rVV10 force constants in the DFT code, along moves proposed by the learned potential PET-MAD-S 1.6, 4 runs (97 to 103 atoms): 173 to 212 s each on 16 vCPUs (Intel Xeon)."]}